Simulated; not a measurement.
{"property": "binding of a point defect to a dislocation", "host": "SiC", "host_structure": "4H", "dislocation": "Frank partial of vacancy type", "burgers_vector": "1/4[0001], 2.52 Å long", "line": "⟨11-20⟩", "fault_plane": "(0001)", "core": "Si core", "form": "a bonding that a classical potential proposed, split or spread over 6 Å", "defect": "Ge in place of Si", "series": ["Substitutes for Si, and its vacancy, at the Frank partial of vacancy type (Si core) in 4H-SiC, by defect", "Ge in place of Si at the dislocations of 4H-SiC, by dislocation"], "definition": "The defect's energy in the perfect crystal less that at its best place found at the core, each over the same cell without it, so that a positive value means attraction. The defect is defined by the atoms added and removed, and may take any shape. The main value has the Fermi level at the middle of each method's own gap, and on each side the charge that HSE06 makes stable there, among those found. The cores' own bands keep their filling.", "cell": "A periodic cell of 720 atoms, 12.3 Å long along the line, has two straight dislocations of opposite sign, joined by a ribbon of Frank stacking fault. Each lies 16 Å from the nearest other, and the cell was strained to cancel its mean stress, except along the line. The two cores are chemically unlike. One dislocation takes the defect.", "method": "Plane-wave PAW DFT in our DFT code, at 0 K, with no vibrations or spin–orbit coupling. Every run has a cutoff of 330 eV (the middle of its fade, and below the program's default for many elements) and Gaussian smearing of 0.01 eV. r²SCAN relaxed the structures, at its own lattice. The values in HSE06 and a dielectric-dependent r²SCAN hybrid (15.1% exact exchange, which is 1/ε∞ in r²SCAN) are single points on those. Each supercell's energy follows our DFT code's search for lower electronic states, magnetic ones included. The reference is a perfect supercell of 768 atoms with the same length along the line. Forces are under 0.02 eV/Å, at the k-point (¼, ¼, ¼). Charged cells have Kumagai and Oba's correction, with r²SCAN's static permittivity (a mean of 10.0), and the two cells are aligned by the potential at the atoms farthest from the cores. A charge counts only where our own test finds its carriers bound to the defect, and not spread through the cell or along a core. A carrier that only a hybrid's own relaxation would trap is missed.", "search": "At the core the learned potential PET-MAD made 58 relaxations, from unlike sites and from random leaps. At each charge of the main search another learned potential relaxed 38 starts. DFT relaxed 23 structures: the lowest of those and some sites picked for their strain or bonding, and at other charges its own lowest and some with a bond opened. The perfect crystal was searched likewise, with 6 in DFT.", "known_errors": "This kind of calculation missed its small check against measurements. In Si, r²SCAN binds neutral O 44% and neutral B 90% more strongly than measured, and neutral Au 53% more weakly, though measurements average over sites. A weaker check of sites, mostly against images of nitride alloys, passed with 9 of 10: in eight cases in GaN, AlN and diamond (four from one experiment) r²SCAN puts the solute on the observed side of the core, as its size alone would, and in GaN it picks the dislocation that gathers more Al, but not the one that gathers more Mg. Binding energies in other hosts, and the charge levels, are unchecked. In 15 repeats, a cell with 1.8 times the atoms changed r²SCAN's binding by 0.025 eV (3%) on average, and by up to 0.08 eV (20%) for a charged dopant in GaAs. In 5, a longer line changed it by 0.016 eV (1%) on average. In 29 random cases, two searches from different seeds, one twice as wide and neither with exchanges of atoms, gave main values within 0.05 eV in 25. For a vacancy and an interstitial in SiC they differed by 0.6 and 0.7 eV (19 and 66%). In 6 cases the energy at some charge differed by over 0.1 eV, so the other charges and the levels are less sure. On 67 bindings in 14 semiconductors, r²SCAN in VASP differed by 0.024 eV (2%) on average, and at most by 0.18 eV (43%), for Cu in InP. That leaves out five in which VASP ended in another spin state, and those in which it gave no value. In 58 tests of r²SCAN, PBEsol and RPBE on small cells, these settings gave forces within 0.5% of those at 600 eV with the default cores.", "charge": {"at_the_core": 0, "in_the_perfect_crystal": 0}, "binding_energy_eV": {"r²SCAN": 0.41, "HSE06": 0.41, "dielectric-dependent r²SCAN hybrid": 0.41}, "agreement": "All find attraction. They span 0.00 eV, or 0% of their mean size.", "by_charge": {"+2": {"r²SCAN at the core": "4 C at 1.98–2.36 Å, 0.0 μB", "r²SCAN in the perfect crystal": "leaves holes in a band"}, "+1": {"r²SCAN at the core": "4 C at 2.00–2.09 Å, 1.0 μB", "r²SCAN in the perfect crystal": "not calculated"}, "0": {"r²SCAN at the core": "4 C at 2.00–2.08 Å, 0.0 μB", "r²SCAN in the perfect crystal": "4 C at 1.96 Å, 0.0 μB", "binding_eV": {"r²SCAN": 0.41, "HSE06": 0.41}}, "−2": {"r²SCAN at the core": "leaves electrons in a band", "r²SCAN in the perfect crystal": "leaves electrons in a band"}}, "charge_levels": {"about": "Transitions between the charges that count, in eV above the perfect crystal's valence edge, so with no shallow, hydrogen-like ones. HSE06 has only the charges that r²SCAN makes stable in or near its gap, at the core or in the crystal. The core's are given only within the window in which the clean core stays neutral, as judged by the clean array's bands and by opening a bond to trap two carriers.", "r²SCAN": {"crystal's_gap": 2.61, "in_the_perfect_crystal": "none found", "window": [0.57, 1.74], "at_the_core": "none found", "binding_eV_with_the_Fermi_level_at_the_window's_ends": [0.41, 0.41]}, "HSE06": {"crystal's_gap": 3.14, "in_the_perfect_crystal": "none found", "window": [0.59, 2.27], "at_the_core": {"+2/0": 0.7}, "binding_eV_with_the_Fermi_level_at_the_window's_ends": [0.62, 0.41]}}, "by_place": {"about": "r²SCAN's binding at each unlike place that it relaxed, with the charge 0 there and in the perfect crystal. The crystal has hexagonal and cubic sites, and the reference is the lower, so a place of the other sort includes their difference.", "columns": ["x from the core's middle (Å)", "y", "the clean site's volume (% over the crystal's)", "nearest atoms", "binding (eV)"], "rows": [[1.9, 0.8, 13.7, "4 C at 2.00–2.08 Å", 0.41], [2.9, -2.0, 13.1, "4 C at 1.98–2.13 Å", 0.38], [-3.1, 1.8, 13.7, "3 C at 1.93–1.98 Å", 0.34], [0.2, -2.6, 15.4, "3 C + 1 Si at 1.94–2.28 Å", 0.27], [-1.0, -0.8, 12.9, "3 C + 1 Si at 1.95–2.28 Å", 0.26], [-8.5, -8.2, 0.4, "4 C at 1.95–1.96 Å", -0.03, "between the dislocations"], [-1.4, -5.4, -5.7, "4 C at 1.89–1.95 Å", -0.26]]}, "structures_in_r²SCAN": {"about": "Of the main states. Atoms are given in Å from the guest, with z along the line, and at the core y normal to (0001). The crystal's nearest neighbours are 1.89 Å apart. A Löwdin charge depends on its basis, and suits only a comparison of the two places.", "clean_core": {"period_ang": 3.08, "in_6.16_ang_of_line": {"rings_of_3_4_5_or_7_atoms": {"5": 6, "7": 10}, "atoms_without_their_four_usual_neighbours": {"Si bonded to 3 C and 1 Si": 8}}, "shortest_and_longest_bonds_ang": {"Si–C": [1.82, 2.07], "Si–Si": [2.26, 2.51]}, "least_and_greatest_bond_angle_deg": [85, 136]}, "at_the_core": {"ang_from_the_core's_middle": 2.1, "side": "away from the extra half-plane (stretched)", "clean_site's_Voronoi_volume_percent_over_the_crystal's": 13.7, "clean_site's_neighbours": {"C": 4}, "electron's_potential_energy_at_the_clean_site_over_the_far_atoms'_eV": -0.33, "nearest_atoms": "4 C at 2.00–2.08 Å", "ang_off_its_site": 0.01, "host_atoms_that_moved_over_0.3_bonds": 0, "Lowdin_charge_e": 0.82, "moment_added_to_the_cell_muB": 0.0, "atoms": ["Ge 0.00 0.00 0.00", "C 0.92 -0.83 -1.57", "C -2.00 -0.05 -0.14", "C 0.92 -0.83 1.62", "C 0.19 2.07 0.09", "Si 0.01 0.00 -3.09", "Si 0.01 0.00 3.09", "Si -2.72 0.76 1.37", "Si 2.79 -0.17 -1.49", "Si 2.01 2.52 0.10", "Si 2.79 -0.17 1.60", "Si -0.64 2.82 -1.45", "Si -2.71 0.76 -1.74", "Si -0.64 2.82 1.64", "Si 0.99 -2.87 -1.47", "Si -2.97 -1.63 0.06"]}, "in_the_perfect_crystal": {"nearest_atoms": "4 C at 1.96 Å", "ang_off_its_site": 0.0, "host_atoms_that_moved_over_0.3_bonds": 0, "Lowdin_charge_e": 0.89, "moment_added_to_the_cell_muB": 0.0, "relaxation_volume_from_the_cell's_pressure_ang3": 3.0, "atoms": ["Ge 0.00 0.00 0.00", "C -0.92 -0.66 -1.59", "C -0.92 -0.66 1.59", "C 1.84 -0.66 0.00", "C 0.00 1.96 0.00", "Si 0.00 0.00 3.09", "Si 0.00 0.00 -3.09", "Si -2.68 0.00 -1.55", "Si -2.68 0.00 1.55", "Si 2.68 0.00 1.54", "Si 2.68 0.00 -1.54", "Si -0.89 2.53 1.55", "Si -0.89 2.53 -1.55", "Si 1.78 2.53 0.00", "Si -0.89 -2.53 -1.55", "Si 1.79 -2.53 0.00", "Si -0.89 -2.53 1.55"]}}, "run_times": ["r²SCAN relaxation of the host alone in the dipole's cell, with a search for lower electronic states, in our DFT code (720 atoms): 504 s on 16 vCPUs (AMD EPYC).", "a search of a defect's sites and shapes, with the learned potential PET-MAD, 2 runs (720 to 768 atoms): 141 to 306 s each on 16 vCPUs (AMD EPYC, Intel Xeon).", "r²SCAN relaxation of the defect in the dipole's cell, with a search for lower electronic states, in our DFT code, 23 runs (720 atoms): 23 to 71 s each on one H100.", "relaxations with a learned potential, and not DFT, 7 runs (720 to 768 atoms): 6 to 15 s each on one shared H100.", "HSE06 single point of the defect in the dipole's cell, with a search for lower electronic states, in our DFT code, 2 runs (720 atoms): 42 s each on one H100.", "HSE06 single point of the host alone in the dipole's cell, with a search for lower electronic states, in our DFT code (720 atoms): 39 s on one H200.", "r²SCAN relaxation of carriers that the clean core traps, in the dipole's cell, with a search for lower electronic states, in our DFT code, 2 runs (720 atoms): 547 to 781 s each on 16 vCPUs (AMD EPYC).", "HSE06 single point of carriers that the clean core traps, in the dipole's cell, with a search for lower electronic states, in our DFT code (720 atoms): 39 s on one H200.", "dielectric-dependent r²SCAN hybrid single point of the defect in the dipole's cell, with a search for lower electronic states, in our DFT code (720 atoms): 59 s on one H100.", "dielectric-dependent r²SCAN hybrid single point of the host alone in the dipole's cell, with a search for lower electronic states, in our DFT code (720 atoms): 57 s on one H200.", "r²SCAN relaxation of the host alone in the perfect supercell, with a search for lower electronic states, in our DFT code (768 atoms): 617 s on 16 vCPUs (AMD EPYC).", "r²SCAN relaxation of the defect in the perfect supercell, with a search for lower electronic states, in our DFT code, 6 runs (768 atoms): 25 to 31 s each on one H100.", "HSE06 single point of the defect in the perfect supercell, with a search for lower electronic states, in our DFT code (768 atoms): 47 s on one H100.", "HSE06 single point of the host alone in the perfect supercell, with a search for lower electronic states, in our DFT code (768 atoms): 44 s on one H200.", "dielectric-dependent r²SCAN hybrid single point of the defect in the perfect supercell, with a search for lower electronic states, in our DFT code (768 atoms): 67 s on one H100.", "dielectric-dependent r²SCAN hybrid single point of the host alone in the perfect supercell, with a search for lower electronic states, in our DFT code (768 atoms): 69 s on one H200."]}